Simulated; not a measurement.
{"formula": "BeCdSn2As4", "space_group": "I-42m", "property": "shifts of the vibrations at Γ with pressure", "method": {"name": "harmonic modes at Γ, from force constants by displacements in r²SCAN+rVV10, in cells with 1% less and more volume, with the shape and atoms relaxed", "program": "The DFT code, with our own scripts for the modes and their slopes", "known_error": "In our tests on 14 insulators without moments, half of 62 measured slopes, all under 10 cm⁻¹ per GPa, were met within 0.4, and nine in ten within 1.1."}, "notes": ["A Grüneisen parameter is −d ln ν/d ln V, and a slope is that times the frequency over the bulk modulus, both at zero pressure and 0 K.", "In our tests, two codes' Grüneisen parameters differed by up to 0.15 for lines above 170 cm⁻¹, and mostly by up to 0.4 for those from 90 to 150, and none under 90 was compared. For a line near 90 cm⁻¹ that pressure softens fast, they were −5.9 and −4.4.", "Polar modes are taken at their transverse frequencies.", "The values leave out spin–orbit coupling.", "The remaining notes are on the crystal's structure and ground state.", "With spin–orbit coupling a gap in r²SCAN+rVV10 is usually too narrow, so it needn't be nearer the real one than the gap without."], "caution": "The crystal's structure or ground state is in some doubt; see the notes after the results.", "structure": {"cell": {"a": 5.879, "c": 11.437}, "sites": [["Be", "2a", 0, 0, 0], ["Cd", "2b", 0, 0, 0.5], ["Sn", "4d", 0, 0.5, 0.25], ["As", "8i", 0.2242, 0.2242, 0.1113]], "relaxed_in": "r²SCAN+rVV10", "starting_structure": "a calculated one from the Alexandria database"}, "values": {"highest_mode_slope_cm-1_per_GPa": 13.8, "highest_mode_gruneisen_parameter": 1.81, "least_gruneisen_parameter_of_modes_from_50_cm-1": -1.5, "modes": [{"frequency_cm-1": 58, "symmetry": "E", "allowed_in": "Raman and infrared", "gruneisen_parameter": -1.5, "slope_cm-1_per_GPa": -1.4, "kinetic_energy_and_motion": "Cd 39%, As 35%, Sn 26%"}, {"frequency_cm-1": 78, "symmetry": "B1", "allowed_in": "Raman", "gruneisen_parameter": -0.2, "slope_cm-1_per_GPa": -0.2, "kinetic_energy_and_motion": "Sn 71%, As 29%"}, {"frequency_cm-1": 80, "symmetry": "B2", "allowed_in": "Raman and infrared", "gruneisen_parameter": 0.1, "slope_cm-1_per_GPa": 0.1, "kinetic_energy_and_motion": "Cd 66%, As 25%"}, {"frequency_cm-1": 107, "symmetry": "E", "allowed_in": "Raman and infrared", "gruneisen_parameter": -0.2, "slope_cm-1_per_GPa": -0.3, "kinetic_energy_and_motion": "Sn 53%, As 45%"}, {"frequency_cm-1": 181, "symmetry": "E", "allowed_in": "Raman and infrared", "gruneisen_parameter": 1.24, "slope_cm-1_per_GPa": 3.5, "kinetic_energy_and_motion": "As 39%, Cd 31%, Sn 27%; stretches Cd–As"}, {"frequency_cm-1": 184, "symmetry": "A2", "allowed_in": "neither Raman nor infrared", "gruneisen_parameter": 1.28, "slope_cm-1_per_GPa": 3.6, "kinetic_energy_and_motion": "As 100%; turns BeAs₄ groups"}, {"frequency_cm-1": 188, "symmetry": "A1", "allowed_in": "Raman", "gruneisen_parameter": 1.16, "slope_cm-1_per_GPa": 3.4, "kinetic_energy_and_motion": "As 100%; bends BeAs₄ groups"}, {"frequency_cm-1": 201, "symmetry": "B2", "allowed_in": "Raman and infrared", "gruneisen_parameter": 0.96, "slope_cm-1_per_GPa": 3.0, "kinetic_energy_and_motion": "As 81%, Cd 17%; bends BeAs₄ groups"}, {"frequency_cm-1": 204, "symmetry": "A1", "allowed_in": "Raman", "gruneisen_parameter": 1.29, "slope_cm-1_per_GPa": 4.1, "kinetic_energy_and_motion": "As 100%; stretches Be–As symmetrically"}, {"frequency_cm-1": 210, "symmetry": "E", "allowed_in": "Raman and infrared", "gruneisen_parameter": 1.43, "slope_cm-1_per_GPa": 4.7, "kinetic_energy_and_motion": "As 64%, Sn 24%; stretches Sn–As and Cd–As"}, {"frequency_cm-1": 221, "symmetry": "E", "allowed_in": "Raman and infrared", "gruneisen_parameter": 1.38, "slope_cm-1_per_GPa": 4.7, "kinetic_energy_and_motion": "As 65%, Sn 35%; stretches Sn–As"}, {"frequency_cm-1": 231, "symmetry": "B2", "allowed_in": "Raman and infrared", "gruneisen_parameter": 1.05, "slope_cm-1_per_GPa": 3.7, "kinetic_energy_and_motion": "Sn 57%, As 42%; stretches Sn–As"}, {"frequency_cm-1": 234, "symmetry": "B1", "allowed_in": "Raman", "gruneisen_parameter": 1.47, "slope_cm-1_per_GPa": 5.3, "kinetic_energy_and_motion": "As 71%, Sn 29%; bends BeAs₄ groups"}, {"frequency_cm-1": 465, "symmetry": "B2", "allowed_in": "Raman and infrared", "gruneisen_parameter": 1.91, "slope_cm-1_per_GPa": 13.7, "kinetic_energy_and_motion": "Be 93%; stretches Be–As antisymmetrically"}, {"frequency_cm-1": 494, "symmetry": "E", "allowed_in": "Raman and infrared", "gruneisen_parameter": 1.81, "slope_cm-1_per_GPa": 13.8, "kinetic_energy_and_motion": "Be 93%; stretches Be–As antisymmetrically"}], "bulk_modulus_GPa": 64, "percent_change_of_axes_for_1_percent_of_volume": {"a": 0.32, "c": 0.36}}, "ground_state": {"method": "r²SCAN+rVV10", "program": "dft", "energy_above_hull_meV_per_atom": 10, "magnetic_order": "none"}, "notes_on_the_results": {"notes": ["A separate calculation of its harmonic spectrum, by frozen waves, found no imaginary mode at its own wavevectors.", "The remaining notes are on the crystal's structure and ground state.", "In r²SCAN+rVV10, a gap as narrow as this crystal's is often half the real one, or less."]}, "run_times": {"this_property": ["r²SCAN+rVV10 relaxation in a fixed cell, 5 runs (8 atoms, 200 k-points): from 8 s (1 step) to 11 s (3 steps) on 16 vCPUs (AMD EPYC), summing to 48 s.", "r²SCAN+rVV10 finite-difference Γ-point phonons with their ground state, 4 runs (8 atoms): from 79 s (200 k-points) to 4.6 min (800 k-points) on 16 vCPUs (AMD EPYC), summing to 13 min.", "Together these used 3.8 vCPU-hours."]}}